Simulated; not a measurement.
{"material": "amorphous SiO₂/largely crystalline HfO₂ with an oxide layer of Po, at 3.6×10¹⁴ cations/cm²", "family": "thinner and thicker dipole layers between amorphous silica and largely crystalline hafnia", "design": {"dopant": "Po", "codopant": null, "share": 50, "cations": 4}, "added_cations_1e14_per_cm2": {"Po": 3.63}, "method": "Learned potentials made this structure. NEP89 quenched the two films, and PET-MAD relaxed them, and then, with every mass set to 25 u, melted the middle of the stack at 5000 K, held it at 3200 K for 4.5 ps, cooled it to 1400 K in 9 ps and then to 100 K, and relaxed it. r²SCAN at 500 eV (PAW, Γ point, dipole correction) then relaxed it for up to 12 steps, towards 0.12 eV/Å. Atoms tagged 0 stayed where the potentials put them, and those tagged 2 moved as one body. The undoped stacks' and crystalline oxides' values were calculated beforehand in the DFT code, with the same PAW files. A threshold shift is the vacuum step of a blank, which is the same stack with a layer of HfO₂, less this stack's. The blank's layer has as many cations as this one. What HSE06 adds to the blank is taken from a blank with eight. No cell was tested for whether bonds still join the silica to the hafnia.", "check_against_measurements": "At this dose the method failed its check. With La, Al and Y, mean shifts from the blank were 0.165 V off, where predicting no shift gives 0.166, though the three came out in the measured order. From the stack with no layer, which wasn't the check's zero, they were 0.05 V off. The measured values were interpolated or scaled from other doses, and the other elements and quantities are unchecked at this one. No measured shift was compared for Po.", "limits": "There is no silicon channel, gate metal or fixed charge, and the layer was put at the interface by hand. The potentials have no explicit long-range electrostatics. PET-MAD's energies favour large dipoles more than r²SCAN's do, so it probably exaggerates differences between layers. The slab's free faces can set its gap. The melt's height is fixed by an assumed volume for each oxide, which the added thickness mostly repeats.", "note": "This is one small glass. Its step scatters from glass to glass by 0.6 to 1.2 V, depending on the layer, so only the mean of many is a prediction. A state's shares are as the DFT code divides it among the atoms, and another division would give other shares.", "zero_of_the_shifts": "The blank only adds HfO₂ to HfO₂, which should shift nothing, yet its vacuum step lies 0.21 ± 0.05 V from that of the stack with no layer, for an unknown cause. So the zero of these shifts is unsure by about that much, and those from the blank were mostly more negative than the measured ones.", "threshold_shift_of_all_cells_V": {"mean": -0.795, "standard_error": 0.072, "cells": 125, "mean_from_the_stack_with_no_layer": -0.567}, "r2SCAN": {"vacuum_step_hafnia_less_silica_eV": -0.126, "slab_gap_eV": 3.046, "highest_filled_state_shares": {"O": 0.95, "Si": 0.0, "Hf": 0.05, "Po": 0.0}, "lowest_empty_state_shares": {"O": 0.48, "Si": 0.02, "Hf": 0.04, "Po": 0.45}, "threshold_shift_V": -0.796, "largest_force_left_eV_per_angstrom": 0.377, "dopants": {"Po": {"effective_coordination_number": 3.19, "oxygen_bond_angstrom": 2.028, "share_of_its_oxygens_on_Si": 0.31, "share_of_its_oxygens_on_Hf": 0.69}}, "Si_O_Si_bridges": 43, "oxygens_on_one_Si": 10, "O_O_bonds": 0}, "structure_from_the_learned_potentials": {"cell_angstrom": [10.5, 10.5, 29.0], "elements": "O O Si Si Si O O O Si O O Si O O Si O Si O Si Si O O O O O Si O Si O O O O Si O Si Si O O Si O O O O Si O O O O O O Si O O Si O O O O O O Si O Si O Si Si O O O Si Si O O O O O O O Hf O O Hf O Hf O Hf Hf O Hf O Hf Hf O O Hf O O O Hf O O O O O O Hf O O Hf O O Hf O O Hf O Hf O Hf O Hf Hf Hf O Hf O Hf O O O Hf O O O O O O O O O Hf O O Hf O O O Po O O Po O Po O Po O", "tags": "111000111001100110111010000111100000001000100111101011110011111010111000221111211121221112211211222122211221112111112111122122111212121122111112111111111111", "positions_angstrom": [[5.48, 9.938, 11.392], [1.437, 6.01, 12.467], [1.122, 7.018, 13.722], [5.177, 0.056, 7.219], [10.236, 8.836, 7.604], [8.065, 0.122, 8.918], [8.62, 4.584, 13.867], [1.965, 10.243, 10.984], [8.093, 1.792, 11.159], [1.141, 4.42, 7.998], [4.697, 5.555, 6.038], [0.616, 6.042, 11.088], [9.092, 0.481, 11.216], [2.021, 5.082, 5.633], [1.091, 3.98, 6.432], [3.565, 9.928, 13.126], [5.099, 9.494, 12.901], [6.965, 6.523, 7.181], [8.952, 9.866, 10.039], [4.779, 4.866, 9.834], [1.396, 6.593, 9.778], [5.476, 10.496, 8.782], [7.901, 6.599, 9.557], [4.266, 1.364, 6.819], [8.49, 2.088, 7.189], [3.159, 6.142, 6.164], [2.283, 10.496, 5.848], [5.365, 0.588, 10.263], [9.036, 2.803, 10.312], [1.27, 2.181, 10.408], [5.045, 6.293, 10.63], [9.384, 10.019, 6.808], [2.674, 8.983, 6.362], [4.204, 9.258, 6.939], [2.622, 1.268, 6.832], [8.585, 3.684, 6.845], [8.774, 4.814, 8.025], [2.877, 6.382, 7.751], [2.326, 1.04, 10.023], [6.706, 0.15, 6.612], [2.934, 7.616, 5.48], [1.292, 8.655, 7.193], [10.424, 2.888, 12.524], [8.154, 0.487, 7.34], [1.854, 2.555, 6.253], [8.096, 8.765, 10.846], [3.19, 4.634, 9.631], [5.968, 10.181, 14.08], [5.233, 3.743, 10.898], [9.471, 7.399, 7.412], [8.016, 3.078, 14.047], [7.084, 4.106, 6.254], [7.23, 6.581, 12.1], [0.026, 3.055, 10.942], [6.621, 1.562, 10.532], [5.142, 7.854, 12.918], [10.009, 3.853, 5.999], [5.543, 4.683, 8.402], [1.338, 0.525, 13.541], [9.773, 6.871, 11.346], [8.256, 7.181, 10.992], [5.111, 5.303, 13.178], [2.026, 9.918, 12.595], [2.164, 1.002, 8.391], [5.584, 6.492, 12.153], [2.068, 5.464, 8.814], [0.323, 4.567, 10.568], [3.905, 1.342, 10.389], [7.728, 9.333, 16.401], [8.352, 6.4, 8.044], [6.032, 5.204, 6.928], [10.206, 9.215, 9.185], [9.456, 3.348, 21.876], [1.951, 10.209, 21.257], [10.024, 1.741, 20.041], [9.387, 6.644, 16.568], [0.746, 5.546, 17.904], [6.906, 1.997, 20.855], [3.393, 8.609, 21.705], [10.059, 5.073, 19.982], [5.18, 3.365, 18.573], [9.266, 8.636, 17.497], [10.035, 8.693, 23.52], [5.946, 3.839, 20.431], [1.981, 1.614, 23.182], [3.162, 1.573, 21.519], [6.296, 7.465, 19.45], [2.498, 5.11, 19.72], [6.145, 0.001, 16.061], [4.21, 3.391, 21.671], [8.768, 1.43, 21.671], [0.656, 0.135, 19.549], [9.788, 3.361, 17.879], [6.892, 4.765, 22.416], [5.954, 0.057, 20.666], [4.244, 4.692, 16.16], [9.847, 7.043, 21.634], [7.294, 7.756, 23.447], [6.018, 6.629, 22.495], [0.93, 4.115, 15.222], [9.962, 10.184, 21.38], [1.586, 3.565, 21.382], [2.062, 8.661, 23.336], [4.492, 1.139, 19.751], [1.412, 8.493, 13.044], [0.708, 6.935, 23.095], [1.805, 6.824, 21.397], [2.048, 1.806, 19.739], [5.875, 3.522, 16.662], [2.163, 0.183, 17.89], [1.974, 5.04, 23.405], [0.964, 2.519, 14.109], [2.262, 3.334, 17.683], [6.487, 3.154, 14.66], [9.269, 1.767, 16.885], [9.134, 2.253, 14.873], [8.801, 5.252, 21.636], [5.141, 5.758, 20.609], [0.969, 3.697, 19.352], [4.664, 9.232, 16.53], [1.782, 7.007, 19.225], [3.105, 5.185, 21.696], [0.593, 3.397, 23.076], [2.085, 6.64, 14.95], [8.464, 8.552, 22.042], [9.977, 1.432, 23.364], [3.541, 1.846, 18.162], [7.581, 4.69, 19.65], [7.532, 4.747, 16.663], [7.461, 10.346, 22.04], [2.1, 5.028, 16.452], [9.998, 5.223, 23.417], [0.27, 8.92, 16.126], [5.478, 8.4, 21.258], [7.514, 6.981, 21.054], [0.378, 8.53, 19.016], [4.023, 6.776, 22.757], [4.389, 0.033, 21.943], [0.708, 1.356, 15.92], [8.238, 7.267, 18.662], [8.961, 5.302, 18.205], [3.265, 8.199, 19.774], [4.692, 1.592, 16.512], [0.769, 10.282, 22.97], [2.867, 6.9, 17.381], [9.676, 0.122, 18.004], [5.676, 6.737, 17.705], [1.809, 10.126, 15.91], [6.589, 9.426, 19.17], [10.009, 6.993, 14.016], [4.793, 3.272, 12.881], [7.72, 2.386, 12.614], [4.484, 7.169, 16.187], [7.258, 1.68, 16.853], [8.306, 6.299, 14.907], [2.848, 3.077, 13.378]]}, "structure_after_r2SCAN": {"cell_angstrom": [10.5, 10.5, 29.0], "elements": "O O Si Si Si O O O Si O O Si O O Si O Si O Si Si O O O O O Si O Si O O O O Si O Si Si O O Si O O O O Si O O O O O O Si O O Si O O O O O O Si O Si O Si Si O O O Si Si O O O O O O O Hf O O Hf O Hf O Hf Hf O Hf O Hf Hf O O Hf O O O Hf O O O O O O Hf O O Hf O O Hf O O Hf O Hf O Hf O Hf Hf Hf O Hf O Hf O O O Hf O O O O O O O O O Hf O O Hf O O O Po O O Po O Po O Po O", "tags": "111000111001100110111010000111100000001000100111101011110011111010111000221111211121221112211211222122211221112111112111122122111212121122111112111111111111", "positions_angstrom": [[5.662, 10.226, 11.409], [1.614, 6.182, 12.386], [1.345, 7.136, 13.697], [5.177, 0.056, 7.219], [10.236, 8.836, 7.604], [8.065, 0.122, 8.918], [8.788, 4.708, 13.762], [2.11, 10.328, 10.987], [8.155, 1.917, 11.066], [1.141, 4.42, 7.998], [4.697, 5.555, 6.038], [0.7, 6.128, 11.072], [9.1, 0.567, 11.163], [2.021, 5.082, 5.633], [1.091, 3.98, 6.432], [3.74, 10.19, 13.131], [5.257, 9.703, 12.879], [6.965, 6.523, 7.181], [8.971, 9.9, 10.04], [4.798, 4.92, 9.847], [1.396, 6.661, 9.708], [5.476, 10.496, 8.782], [7.932, 6.644, 9.555], [4.266, 1.364, 6.819], [8.49, 2.088, 7.189], [3.159, 6.142, 6.164], [2.283, 10.496, 5.848], [5.453, 0.763, 10.192], [9.153, 2.897, 10.249], [1.352, 2.239, 10.399], [5.072, 6.379, 10.592], [9.384, 10.019, 6.808], [2.674, 8.983, 6.362], [4.204, 9.258, 6.939], [2.622, 1.268, 6.832], [8.585, 3.684, 6.845], [8.774, 4.814, 8.025], [2.877, 6.382, 7.751], [2.412, 1.114, 10.004], [6.706, 0.15, 6.612], [2.934, 7.616, 5.48], [1.292, 8.655, 7.193], [10.476, 2.959, 12.496], [8.154, 0.487, 7.34], [1.854, 2.555, 6.253], [8.164, 8.799, 10.892], [3.208, 4.68, 9.654], [6.165, 10.298, 14.074], [5.254, 3.856, 10.978], [9.471, 7.399, 7.412], [8.187, 3.199, 13.951], [7.084, 4.106, 6.254], [7.255, 6.636, 12.087], [0.123, 3.124, 10.923], [6.71, 1.776, 10.337], [5.225, 8.068, 12.796], [10.009, 3.853, 5.999], [5.543, 4.683, 8.402], [1.459, 0.668, 13.52], [9.806, 6.854, 11.366], [8.305, 7.208, 10.992], [5.083, 5.539, 13.186], [2.196, 10.072, 12.607], [2.164, 1.002, 8.391], [5.61, 6.652, 12.108], [2.068, 5.464, 8.814], [0.488, 4.628, 10.579], [3.984, 1.487, 10.297], [7.995, 9.502, 16.352], [8.352, 6.4, 8.044], [6.032, 5.204, 6.928], [10.206, 9.215, 9.185], [9.768, 3.514, 21.836], [2.262, 10.375, 21.217], [10.366, 1.92, 20.006], [9.654, 6.797, 16.524], [0.999, 5.692, 17.866], [7.229, 2.162, 20.788], [3.704, 8.775, 21.665], [10.352, 5.236, 19.938], [5.444, 3.536, 18.53], [9.536, 8.806, 17.473], [10.346, 8.859, 23.48], [6.255, 3.994, 20.406], [2.292, 1.78, 23.142], [3.473, 1.739, 21.479], [6.587, 7.614, 19.421], [2.788, 5.272, 19.669], [6.381, 0.13, 16.051], [4.522, 3.557, 21.631], [9.079, 1.596, 21.631], [0.958, 0.296, 19.52], [10.026, 3.498, 17.85], [7.203, 4.931, 22.376], [6.265, 0.216, 20.628], [4.495, 4.813, 16.073], [10.159, 7.209, 21.594], [7.605, 7.922, 23.407], [6.33, 6.795, 22.455], [1.106, 4.237, 15.211], [10.273, 10.35, 21.34], [1.897, 3.731, 21.342], [2.373, 8.827, 23.295], [4.813, 1.309, 19.715], [1.665, 8.63, 13.09], [1.019, 7.101, 23.055], [2.116, 6.991, 21.357], [2.37, 1.97, 19.702], [6.143, 3.676, 16.624], [2.429, 0.348, 17.839], [2.285, 5.206, 23.365], [1.042, 2.642, 14.09], [2.513, 3.482, 17.64], [6.686, 3.306, 14.615], [9.484, 1.92, 16.867], [9.294, 2.379, 14.815], [9.112, 5.419, 21.596], [5.453, 5.926, 20.573], [1.245, 3.841, 19.33], [4.904, 9.349, 16.492], [2.063, 7.161, 19.205], [3.416, 5.352, 21.656], [0.904, 3.563, 23.036], [2.331, 6.711, 14.887], [8.775, 8.718, 22.002], [10.288, 1.598, 23.324], [3.836, 2.034, 18.147], [7.864, 4.859, 19.589], [7.804, 4.898, 16.59], [7.772, 10.512, 22.0], [2.316, 5.162, 16.407], [10.309, 5.389, 23.376], [0.554, 9.072, 16.099], [5.789, 8.567, 21.218], [7.823, 7.152, 21.012], [0.656, 8.7, 18.973], [4.334, 6.942, 22.717], [4.7, 0.199, 21.903], [0.902, 1.502, 15.91], [8.516, 7.425, 18.61], [9.254, 5.456, 18.156], [3.553, 8.36, 19.726], [4.919, 1.736, 16.463], [1.08, 10.448, 22.93], [3.113, 7.04, 17.332], [9.927, 0.292, 17.99], [5.948, 6.878, 17.669], [2.038, 10.323, 15.914], [6.867, 9.582, 19.109], [10.235, 7.111, 13.983], [4.851, 3.491, 12.972], [7.788, 2.499, 12.532], [4.722, 7.295, 16.196], [7.476, 1.841, 16.834], [8.581, 6.394, 14.871], [2.919, 3.194, 13.323]]}, "run_times": ["melt and quench of 2 cells with the learned potential PET-MAD, 64 runs (156 atoms): 1,996 to 5,693 s each on 4 vCPUs (AMD EPYC, Intel Xeon).", "r²SCAN relaxation, 128 runs (156 atoms): 351 to 2,498 s each on 16 vCPUs (AMD EPYC, Intel Xeon).", "HSE06 single point, 4 runs (156 atoms): 860 to 1,402 s each on 16 vCPUs (AMD EPYC, Intel Xeon)."]}